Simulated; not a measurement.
{"formula": "BaB4Se7", "space_group": "Pmn2_1", "property": "lattice thermal conductivity", "of": {"temperature_K": 600}, "method": {"name": "the phonons' Boltzmann equation with three-phonon, four-phonon and isotope scattering, and wave-like tunnelling between branches, on forces from r²SCAN", "program": "The DFT code, phono3py 4.13 and FourPhonon 1.3, with our own scripts for the force constants", "known_error": "In our test of r²SCAN near 300 K on 44 crystals that are bonded in three dimensions, it lay typically 13% above single crystals' measured values and 50% above polycrystals', and one in ten was off by a factor of 2."}, "notes": ["The crystal is taken as perfectly ordered, and any mixing of its elements on one kind of site, as in a solid solution, would usually lower the conductivity, and greatly if their masses differ widely.", "The conductivity is a mean over directions, for the perfect lattice as it is at 0 K, whether or not that survives to this temperature.", "The force constants were fitted to the forces in 70 randomly displaced supercells, with Born charges found by perturbation theory with r²SCAN.", "The strongest bonds set the cubic forces' share, which says little of a loosely held atom.", "The carriers' medians are weighted by the heat that each mode carries, and that of the free path needn't be the product of the other two. These medians follow whichever modes still carry the heat, so more scattering can raise them.", "Branches are counted from the lowest at each wavevector.", "The phonons' mesh has 243 wavevectors, and a listed mode's share of the heat is that of all its equivalent wavevectors together. The modes nearest Γ also stand for the longer waves that the mesh misses, so their shares, and those of the lowest frequencies, depend on the mesh.", "Tunnelling between branches is in the conductivity, and is left out of the shares of the heat and of the medians.", "An element's sites are numbered in the order in which the structure lists them.", "Wavevectors q are in the reciprocal axes of the conventional cell.", "The remaining notes are on the crystal's structure and ground state.", "The gap in r²SCAN is typically 20 to 30% too narrow, by our tests."], "structure": {"cell": {"a": 14.147, "b": 5.915, "c": 5.705}, "sites": [["Ba", "2a", 0, 0.1944, 0], ["B", "4b", 0.1241, 0.6718, 0.3965], ["B", "4b", 0.248, 0.1753, 0.4169], ["Se", "2a", 0, 0.8192, 0.5163], ["Se", "4b", 0.1251, 0.3377, 0.495], ["Se", "4b", 0.1255, 0.7111, 0.0368], ["Se", "4b", 0.2414, 0.84, 0.5375]], "relaxed_in": "r²SCAN", "starting_structure": "a calculated one from the Alexandria database"}, "values": {"conductivity_W_per_m_K": 1.8, "conductivity_by_axis_W_per_m_K": {"a": 1.5, "b": 2.0, "c": 2.1}, "isotopically_pure_conductivity_W_per_m_K": 1.9, "conductivity_in_100_nm_grains_W_per_m_K": 1.5, "conductivity_by_axis_within_one_100_nm_grain_W_per_m_K": {"a": 1.1, "b": 1.6, "c": 1.7}, "frequency_below_which_heat_is_carried_in_100_nm_grains_cm-1": {"50%": 70, "90%": 194}, "percent_of_heat_by_the_lowest_three_branches_in_100_nm_grains": 41, "lattice_thermal_diffusivity_mm2_per_s": 0.93, "isochoric_heat_capacity_MJ_per_m3_K": 1.97, "heat_carriers": {"median_free_path_nm": 14, "median_speed_km_per_s": 2.2, "median_lifetime_ps": 5.5, "percent_of_heat_capacity_that_carries_half_the_heat": 0.8}, "frequency_below_which_heat_is_carried_cm-1": {"50%": 46, "90%": 189}, "percent_of_heat_by_frequency_cm-1": {"0 to 25": 12, "25 to 50": 40, "50 to 75": 9, "75 to 100": 8, "100 to 125": 5, "125 to 150": 3, "150 to 175": 7, "175 to 200": 10, "200 to 225": 2, "over 225": 3}, "percent_of_heat_by_branch": {"1": 21, "2": 17, "3": 15, "4": 2, "5": 4, "6": 1, "7 to 72": 41}, "modes_that_carry_the_most_heat": [{"branch": 3, "at": "q = (1/3, 0, 0)", "equivalent_wavevectors": 2, "frequency_cm-1": 34, "speed_km_per_s": 4.1, "lifetime_ps": 23, "percent_of_heat": 4.0}, {"branch": 3, "at": "q = (0, 1/9, 0)", "equivalent_wavevectors": 2, "frequency_cm-1": 30, "speed_km_per_s": 4.6, "lifetime_ps": 22, "percent_of_heat": 3.3}, {"branch": 3, "at": "q = (0, 1/9, 1/9)", "equivalent_wavevectors": 4, "frequency_cm-1": 39, "speed_km_per_s": 4.0, "lifetime_ps": 14, "percent_of_heat": 3.1}, {"branch": 1, "at": "q = (0, 0, 1/9)", "equivalent_wavevectors": 2, "frequency_cm-1": 16, "speed_km_per_s": 2.4, "lifetime_ps": 59, "percent_of_heat": 2.7}, {"branch": 1, "at": "q = (1/3, 1/9, 1/9)", "equivalent_wavevectors": 8, "frequency_cm-1": 30, "speed_km_per_s": 2.3, "lifetime_ps": 17, "percent_of_heat": 2.5}, {"branch": 1, "at": "q = (0, 1/9, 0)", "equivalent_wavevectors": 2, "frequency_cm-1": 16, "speed_km_per_s": 2.5, "lifetime_ps": 52, "percent_of_heat": 2.4}, {"branch": 2, "at": "q = (0, 0, 1/9)", "equivalent_wavevectors": 2, "frequency_cm-1": 19, "speed_km_per_s": 2.9, "lifetime_ps": 36, "percent_of_heat": 2.3}, {"branch": 3, "at": "q = (0, 0, 1/9)", "equivalent_wavevectors": 2, "frequency_cm-1": 32, "speed_km_per_s": 4.7, "lifetime_ps": 13, "percent_of_heat": 2.2}], "heat_capacity_weighted_anharmonic_linewidth_percent_of_frequency": 2.0, "cubic_forces_at_classical_thermal_displacements_percent_of_harmonic": 21, "four_phonon_percent_of_heat_carrying_phonons_scattering": 12, "tunnelling_percent_of_conductivity": 14}, "ground_state": {"method": "r²SCAN", "program": "dft", "energy_above_hull_meV_per_atom": 21, "magnetic_order": "none"}, "notes_on_the_results": {"notes": ["The conductivity would be 14% higher without four-phonon scattering, and 1% lower in the relaxation-time approximation.", "Our own correction for the longest sound waves, which phono3py's mesh samples poorly, gives 13% of the conductivity.", "The grains' walls are taken to scatter every phonon. The conductivity in grains includes 0.27 W/(m K) of tunnelling, which was calculated again with the walls' scattering added to the modes' widths. The values by axis within one grain include tunnelling.", "Tunnelling isn't calculated again for the mean values without four-phonon scattering and with one isotope of each element, but is held at 0.27 W/(m K).", "By the fitted force constants, the lowest optical mode at Γ is 51 cm⁻¹, with 70% of its kinetic energy on Ba and 29% on Se (22% on Se3); and the lowest mode of the waves that double the cell, at q = (1/2, 0, 0), is 34 cm⁻¹, with 65% of its kinetic energy on Se (20% on Se3 and 20% on Se2) and 30% on Ba. Under 40 cm⁻¹ the fit can be off by tens of cm⁻¹, and can hide a weak instability. A mode can be low because its atoms are heavy, so these shares needn't show which atom is held most loosely.", "A separate calculation of its harmonic spectrum, by frozen waves, found no imaginary mode at its own wavevectors."]}, "run_times": {"this_property": ["Drawing of randomly displaced supercells: 2 s on 4 vCPUs (AMD EPYC).", "r²SCAN single point, 74 runs: from 8 s (72 atoms, 6 k-points) to 2.1 min (120 atoms, 2×2×2 k-mesh) on 16 vCPUs, summing to 48 min.", "r²SCAN DFPT permittivity and Born charges with their ground state (24 atoms, 32 k-points, further k-points of its own for the field's response): 3.2 min on 16 vCPUs (Intel Xeon).", "phono3py and FourPhonon, phonon Boltzmann transport with three-phonon scattering and randomly sampled four-phonon processes, after a fit of force constants to given forces (24 atoms, 243 three-phonon q-points): 7.5 min on 16 vCPUs (AMD EPYC).", "Together these used 16 vCPU-hours."]}}